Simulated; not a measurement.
{"material": "ZnO with Co on 16.7% of the cation sites, stress-free", "wanted": "its permittivity, stiffness and piezoelectric constants", "series": ["ZnO with 8 X on cation sites, in a cell of 48 formula units, stress-free: the element X changes", "ZnO with n Co on cation sites, in a cell of 48 formula units, stress-free: the number n changes"], "method": "Plane-wave PAW DFT in our DFT code, at 0 K, in a neutral periodic cell of 48 formula units, Zn40Co8O48, with a smooth cutoff centred at 570 eV (510 in HSE06). Structures were searched with the learned potential PET-MAD, and relaxed on the forces of r²SCAN+rVV10. The cations are in one fixed quasi-random arrangement. The cell's a and c are relaxed, and it keeps its hexagonal shape. The moments of Co start high and parallel, and there is no Hubbard U. Values in r²SCAN, PBEsol, LDA and HSE06 are each relaxed again in that functional, on its own lattice. Gaps are between the last filled and the first empty level on four k-points that include Γ, after a search for lower electronic states. Optical permittivities and Born charges are by perturbation theory, on k-points that our DFT code refines. The ions' harmonic response, the stiffness and the Berry phases are by finite differences on a shifted 2×2×2 k-mesh, and in HSE06 on those four points.", "definitions": "Permittivities are relative and at fixed strain, stiffnesses are at fixed field, and piezoelectric constants are the proper ones. All are those of one domain, with no part from moving walls, hopping defects or a change of phase. Axis 3 is c, from a cation to the anion that it bonds along c, and the tensors are averaged about it. d33f = e33/C33 and e31f = e31 − e33·C13/C33 are a clamped film's, kt² = e33²/(e33² + ε₀·ε33·C33), and the sound speed is the longitudinal one at open circuit. The effective polar frequency is that at which one vibration with all the Born charges' strength would give the ions' part of the permittivity. The shifts are means along axis 3, for a field or a strain along it, and linearity is tested only there. Coordinations are Hoppe's effective ones.", "known_errors": ["Mean errors of r²SCAN+rVV10 against measurements at room temperature, with marks that were set beforehand: undoped wurtzites' stiffness, 5% on 15 values (mark 10%); undoped wurtzites' piezoelectric constants, 17% on 6 values (mark 20%); undoped wurtzites' static permittivity, 8% on 5 values (mark 15%); d33 in wurtzite alloys other than AlScN, 57% on 4 values (mark 30%), which misses; their gain in d33, 37% on 6 changes with doping (mark 50%); wurtzites' optical permittivity, 12% on 11 values (mark 10%) and 37% on 5 changes with doping (mark 50%), which misses.", "For ZnO and its alloys alone, the sizes were off by these amounts: static permittivity +12 to +18% (2 values); constants e +9 to +43% (3 values); constants d +71 to +122% (2 values); stiffness −19 to +14% (5 values); optical permittivity +13 to +20% (7 values).", "Most alloys' measured values are films' or resonators', and laboratories differ by up to about half, so that error may not all be the method's. Strained films, GaN's piezoelectric constants and hosts other than AlN, GaN and ZnO weren't checked against measurements.", "Against denser k-meshes, in three alloys, the semilocal permittivities, stiffnesses and e33 moved by 0.2% at most, and the shears' e by under 2%.", "In 8 polar cells VASP, along our DFT code's patterns of shifts, differed on average by 12.6% in the ions' part of ε33, 1.2% in e33 and 0.3% in C33.", "In 12 nitride alloys, the standard deviation between two or three quasi-random arrangements was 0 to 8% in e33, 1 to 12% in d33f and 0 to 5% in ε33."], "doubts": ["Some of these results are doubtful; see the notes after them."], "phases": {"wurtzite": {"static_permittivity_33": {"HSE06": 8.92}, "static_permittivity_11": {"HSE06": 8.08}, "optical_permittivity_33": {"HSE06": 3.83}, "optical_permittivity_11": {"HSE06": 3.78}, "e33_C_per_m2": {"HSE06": 1.11}, "e31_C_per_m2": {"HSE06": -0.53}, "e15_C_per_m2": {"HSE06": -0.41}, "d33_pm_per_V": {"HSE06": 9.7}, "d31_pm_per_V": {"HSE06": -4.7}, "d15_pm_per_V": {"HSE06": -9.9}, "d33f_pm_per_V": {"HSE06": 5.15}, "e31f_C_per_m2": {"HSE06": -1.08}, "thickness_coupling_kt2_percent": {"HSE06": 6.8}, "C33_GPa": {"HSE06": 216}, "C11_GPa": {"HSE06": 211}, "C12_GPa": {"HSE06": 122}, "C13_GPa": {"HSE06": 106}, "C44_GPa": {"HSE06": 41}, "sound_speed_along_c_km_per_s": {"HSE06": 6.44}, "gap_eV": {"r²SCAN+rVV10": 0.03, "r²SCAN": 0.07, "PBEsol": 0.0, "LDA": 0.0, "HSE06": 1.92}, "lattice_constants_A": {"r²SCAN+rVV10": [3.226, 5.196], "r²SCAN": [3.236, 5.212], "PBEsol": [3.223, 5.211], "LDA": [3.18, 5.15], "HSE06": [3.252, 5.22]}, "no_value": {"r²SCAN+rVV10": "Its gap is under 0.3 eV, so no response was calculated.", "r²SCAN": "Its gap is under 0.3 eV, so no response was calculated.", "PBEsol": "Its gap is under 0.3 eV, so no response was calculated.", "LDA": "Its gap is under 0.3 eV, so no response was calculated."}, "what_explains_them_in_r²SCAN+rVV10": {"c_over_a": 1.611, "mean_u": 0.3798, "least_and_most_buckling_of_a_column_A": [0.62, 0.63], "volume_per_cation_site_A3": 23.41, "density_g_per_cm3": 5.696, "by_element": {"Zn": {"coordination": 4.0, "bond_A": 1.966, "bader_charge_e": 1.29}, "Co": {"coordination": 4.0, "bond_A": 1.97, "bader_charge_e": 1.28}, "O": {"coordination": 4.0, "bond_A": 1.967, "bader_charge_e": -1.29}}, "moment_muB": 24.0}}}, "changes": {"from": "ZnO, stress-free", "the wurtzite phase's static permittivity along c": {"HSE06": -0.12, "methods_agree_on_the_sign": "only one method"}, "the wurtzite phase's e33, in C/m²": {"HSE06": -0.05, "methods_agree_on_the_sign": "only one method"}, "the wurtzite phase's d33 with its plane clamped, in pm/V": {"HSE06": -0.15, "methods_agree_on_the_sign": "only one method"}, "the wurtzite phase's thickness coupling kt², in %": {"HSE06": -0.3, "methods_agree_on_the_sign": "only one method"}, "the wurtzite phase's C33, in GPa": {"HSE06": -3, "methods_agree_on_the_sign": "only one method"}}, "r²SCAN+rVV10_structure_of_the_wurtzite_phase": {"cell_A": [[9.678, 0.0, 0.0], [0.0, 11.175, 0.0], [0.0, 0.0, 10.391]], "fractional_positions": {"Zn": "0.9999 0.9999 0.0002; 0.1665 0.2499 0.0001; 0.9998 0.1666 0.2502; 0.1667 0.4165 0.2502; 0.0000 0.0001 0.5002; 0.1667 0.2502 0.5003; 0.9997 0.1666 0.7502; 0.1665 0.4165 0.7502; 0.0001 0.5001 0.0002; 0.1669 0.7498 0.9999; 0.0001 0.6668 0.2501; 0.1666 0.9164 0.2500; 0.0002 0.5000 0.5003; 0.1664 0.7502 0.5003; 0.9999 0.6666 0.7502; 0.1667 0.9167 0.7502; 0.3333 0.0000 0.0003; 0.4999 0.2503 0.9998; 0.3333 0.1667 0.2500; 0.5003 0.4166 0.2500; 0.4999 0.2500 0.5001; 0.3331 0.1666 0.7501; 0.3334 0.4999 0.9995; 0.4997 0.7498 0.0001; 0.5001 0.9163 0.2499; 0.5005 0.7504 0.5000; 0.4997 0.9169 0.7501; 0.8332 0.2499 0.0003; 0.6665 0.1666 0.2499; 0.6667 0.0002 0.5002; 0.8333 0.2501 0.5000; 0.6664 0.1669 0.7502; 0.8333 0.4165 0.7503; 0.6663 0.4998 0.9998; 0.8334 0.7501 0.0002; 0.8331 0.9169 0.2501; 0.6672 0.5001 0.5000; 0.8334 0.7501 0.5001; 0.6667 0.6667 0.7503; 0.8333 0.9166 0.7501", "Co": "0.3333 0.0000 0.4995; 0.4998 0.4171 0.7486; 0.3335 0.6659 0.2505; 0.3338 0.5005 0.4994; 0.3336 0.6665 0.7488; 0.6665 0.0000 0.9996; 0.8337 0.4169 0.2498; 0.6669 0.6664 0.2499", "O": "0.0000 0.0000 0.1900; 0.1665 0.2499 0.1900; 0.0001 0.1668 0.4400; 0.1668 0.4168 0.4400; 0.0000 0.0000 0.6899; 0.1664 0.2499 0.6901; 0.9998 0.1666 0.9400; 0.1665 0.4165 0.9400; 0.0006 0.5003 0.1899; 0.1667 0.7498 0.1898; 0.0000 0.6666 0.4399; 0.1662 0.9166 0.4397; 0.9999 0.5000 0.6901; 0.1661 0.7502 0.6899; 0.9999 0.6667 0.9400; 0.1666 0.9167 0.9401; 0.3334 0.9999 0.1902; 0.4999 0.2500 0.1898; 0.3332 0.1672 0.4397; 0.5006 0.4167 0.4399; 0.3331 0.0000 0.6900; 0.4997 0.2496 0.6897; 0.3332 0.1666 0.9400; 0.4999 0.4166 0.9394; 0.3334 0.4993 0.1897; 0.4997 0.7499 0.1896; 0.3335 0.6675 0.4407; 0.5005 0.9167 0.4397; 0.3323 0.4996 0.6898; 0.5005 0.7504 0.6898; 0.3333 0.6665 0.9397; 0.4995 0.9164 0.9398; 0.6665 0.0000 0.1901; 0.8332 0.2497 0.1899; 0.6666 0.1668 0.4399; 0.8337 0.4168 0.4401; 0.6666 0.0001 0.6901; 0.8332 0.2500 0.6899; 0.6665 0.1671 0.9398; 0.8334 0.4166 0.9401; 0.6664 0.4997 0.1894; 0.8336 0.7503 0.1899; 0.6668 0.6667 0.4401; 0.8333 0.9168 0.4400; 0.6672 0.5003 0.6898; 0.8332 0.7499 0.6899; 0.6667 0.6667 0.9401; 0.8336 0.9165 0.9398"}}, "notes_on_the_results": {"doubts": ["In the wurtzite phase our DFT code warned of lower_energy_magnetic_state."]}, "run_times": ["one phase's search with PET-MAD, and its r²SCAN+rVV10 relaxations in our DFT code, 2 runs (96 atoms): 168 to 262 s each on 8 vCPUs (AMD EPYC, Intel Xeon).", "r²SCAN+rVV10 relaxations and responses to fields and strains, for 1 phase, in our DFT code (96 atoms): 366 s on 16 vCPUs (Intel Xeon).", "the phases relaxed again in r²SCAN, in our DFT code, with steps from PET-MAD (96 atoms): 120 s on 8 vCPUs (Intel Xeon).", "r²SCAN relaxations and responses to fields and strains, for 1 phase, in our DFT code (96 atoms): 200 s on 16 vCPUs (AMD EPYC).", "the phases relaxed again in PBEsol, in our DFT code, with steps from PET-MAD (96 atoms): 131 s on 8 vCPUs (Intel Xeon).", "PBEsol relaxations and responses to fields and strains, for 1 phase, in our DFT code (96 atoms): 257 s on 16 vCPUs (AMD EPYC).", "the phases relaxed again in LDA, in our DFT code, with steps from PET-MAD (96 atoms): 386 s on 8 vCPUs (AMD EPYC).", "LDA relaxations and responses to fields and strains, for 1 phase, in our DFT code (96 atoms): 260 s on 16 vCPUs (AMD EPYC 9755).", "HSE06 relaxations and responses to fields and strains, for 1 phase, in our DFT code (96 atoms): 811 s on one H100."]}